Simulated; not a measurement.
{"formula": "PtSb2", "space_group": "Pa-3", "property": "sound speeds, the Debye temperature, and rough estimates of the thermal conductivity", "method": {"name": "Christoffel's equation for sound, starting from the crystal as relaxed in PBE+D3", "program": "dft", "run_in": "PBE+D3", "by_quantity": ["Debye temperature, longitudinal speed of sound, transverse speed of sound: PBE+D3, from the elastic constants"], "in_general": "The elastic constants, from strained cells in the ground state's own method, give the speeds and the Debye temperature. Cahill's model gives the conductivity of a glass, and Slack's formula a rough one for the crystal, with no scattering calculated and the anharmonicity guessed from Poisson's ratio. In our test on 51 measured crystals, with r²SCAN's elastic constants, Slack's was typically off by a factor of 2.6, either way. The ground state's own program gives the stresses. Our own scripts fit the elastic constants to them, and apply the published formulas."}, "values": {"longitudinal_sound_speed_of_a_polycrystal_in_km/s": 4.32, "shear_sound_speed_of_a_polycrystal_in_km/s": 2.4, "Debye_mean_of_the_sound_speeds_in_km/s": 2.65, "highest_sound_speed_in_any_direction_in_km/s": 4.66, "lowest_sound_speed_in_any_direction_in_km/s": 2.14, "acoustic_impedance_of_a_polycrystal_in_MRayl": 46.4, "Debye_temperature_from_the_elastic_constants_in_K": 279, "least_lattice_thermal_conductivity_at_300_K_by_Cahill's_model_in_W/(m_K)": 0.6, "lattice_thermal_conductivity_at_300_K_by_Slack's_formula_in_W/(m_K)": null}, "structure": {"cell": {"a": 6.473}, "sites": [["Pt", "4a", 0, 0, 0], ["Sb", "8c", 0.3746, 0.3746, 0.3746]], "relaxed_in": "PBE+D3", "starting_structure": "a measured one from the Crystallography Open Database"}, "notes_on_the_results": {"notes": ["Sound, from the elastic constants by the DFT code's PBE+D3: in a polycrystal 4.32 km/s lengthwise and 2.40 in shear, from a bulk modulus of 118 GPa, a shear modulus of 61.7 GPa and a density of 10.74 g/cm³. Its acoustic impedance is 46.4 MRayl.", "The three waves' speeds in km/s are 4.66, 2.14 and 2.14 along a. Over all directions they range from 2.14 to 4.66.", "Debye temperature: 279 K, from a mean speed of 2.65 km/s, which is over the single crystal's directions and weights the slowest waves most.", "Cahill's model gives 0.60 W/(m K) at 300 K for the conductivity that its lattice would have as a glass, which is roughly the least that it could have.", "In PBE+D3 it is a metal, whose electrons carry and scatter heat, so Slack's estimate is left out."]}, "run_times": {"this_calculation": ["PBE+D3 relaxation in a fixed cell for the elastic constants, 2 runs (12 atoms, 11×11×11 k-mesh, 4 steps): 75 to 78 s each on 16 vCPUs (AMD EPYC)."]}}